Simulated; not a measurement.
{"formula": "YF3", "space_group": "Pnma", "property": "a dopant's or impurity's charge states, levels and formation energy", "of": {"defect": "H on F's site", "site": ["F", "8d", 0.1653, 0.5632, 0.8795]}, "series": ["Guests on F's site in YF3 (Pnma)", "H on F's site in different crystals"], "results": {"r²SCAN": {"method": {"name": "r²SCAN supercell at one k-point, searched from several starting structures in PBEsol, corrected for its size, and set against HSE06's band edges, with the energies of the states that are stable or nearly so from a larger supercell of 192 atoms", "program": "VASP 6.6.1 for the supercells and the alignment of the band edges, and our DFT code for the host's permittivities, gap in HSE06 and competing phases, with our own scripts for the search, the relaxations and the size correction", "known_error": "As it's run here, against 16 measured levels of s and p elements on a site (12 in Si or Ge), this method was 0.09 eV off on average, or 7% of the gap (34% at worst), where guessing mid-gap is 31% off. That passed our mark. It gave no value for 2 more. The tests of the method as it's run here weren't blind: the calculation, and our rules for which values count, were refined after results on those cases had been seen, though nothing was fitted to them. Formation energies were checked only for 8 interstitial 3d metals in Si, and were 0.43 eV (16%) from measured ones on average, and mostly too low.", "formation_energies": "They are VASP's, all lowered by 0.03 eV, which is our DFT code's difference from it on single points at a charge of 0, each with its own elements. That is because VASP's PAW files here are lighter."}, "values": {"host_band_gap_in_HSE06_eV": 10.26, "stable_charges": [2, 0, -1, -2, -3, -4], "further_charges_may_be_stable": true, "transition_levels": [{"charges": "+2/0", "above_valence_band_eV": 4.76, "below_conduction_band_eV": 5.5}, {"charges": "0/-1", "above_valence_band_eV": 9.42, "below_conduction_band_eV": 0.84}, {"charges": "-1/-2", "above_valence_band_eV": 9.43, "below_conduction_band_eV": 0.83}, {"charges": "-2/-3", "above_valence_band_eV": 9.61, "below_conduction_band_eV": 0.65}, {"charges": "-3/-4", "above_valence_band_eV": 9.91, "below_conduction_band_eV": 0.35}], "formation_energy_with_fermi_level_at_valence_band_top_eV": {"+2": -9.2, "0": 0.32, "-1": 9.73, "-2": 19.17, "-3": 28.77, "-4": 38.68}, "formation_energy_with_fermi_level_in_mid_gap_eV": 0.32, "growth_for_these_energies": {"favours_the_defect": "most", "chemical_potentials_from_elements_at_0_K_eV": {"H": -0.71, "F": -5.66}, "in_equilibrium_with": ["H₂ gas at 1000 K and 1 bar", "solid YH₂ from the Materials Project"]}, "unpaired_electrons": {"+2": 0, "0": 0, "-1": 1, "-2": 0, "-3": 1, "-4": 0}, "capture_of_a_carrier": {"charge_before": -1, "captures": "hole", "zero_phonon_line_eV": 9.42, "relaxation_energy_eV": 1.67, "mean_phonon_energy_meV": 51, "huang_rhys_factor": 32.9, "classical_barrier_to_nonradiative_capture_eV": 8.99, "emission_peak_if_radiative_eV": 7.75, "emission_width_at_300_K_eV": 0.79}}, "bader_charges": {"method": "Bader's partition of r²SCAN's density in our DFT code, on VASP's structures and spins, in units of e. They are usually much smaller than formal charges.", "doubt": "For this defect, or for many in silicon, our DFT code warned of the partition, or left some electrons in basins without a nucleus. So all these charges may be far off.", "by_the_cell's_charge": {"+2": {"guest": 0.74, "atom_that_it_replaces": -0.81, "nearest_neighbours": [{"element": "F", "count": 2, "mean_charge": -0.79, "in_the_perfect_crystal": -0.82}]}, "0": {"guest": -0.65, "atom_that_it_replaces": -0.81, "nearest_neighbours": [{"element": "Y", "count": 3, "mean_charge": 2.39, "in_the_perfect_crystal": 2.43}, {"element": "F", "count": 5, "mean_charge": -0.81, "in_the_perfect_crystal": -0.81}]}, "−1": {"guest": -0.71, "atom_that_it_replaces": -0.81, "nearest_neighbours": [{"element": "Y", "count": 3, "mean_charge": 2.32, "in_the_perfect_crystal": 2.43}, {"element": "F", "count": 5, "mean_charge": -0.82, "in_the_perfect_crystal": -0.81}]}, "−2": {"guest": -0.76, "atom_that_it_replaces": -0.81, "nearest_neighbours": [{"element": "Y", "count": 3, "mean_charge": 2.15, "in_the_perfect_crystal": 2.43}, {"element": "F", "count": 4, "mean_charge": -0.82, "in_the_perfect_crystal": -0.81}]}, "−3": {"guest": -0.75, "atom_that_it_replaces": -0.81, "nearest_neighbours": [{"element": "Y", "count": 3, "mean_charge": 1.91, "in_the_perfect_crystal": 2.43}, {"element": "F", "count": 3, "mean_charge": -0.82, "in_the_perfect_crystal": -0.81}]}, "−4": {"guest": -0.88, "atom_that_it_replaces": -0.81, "nearest_neighbours": [{"element": "Y", "count": 3, "mean_charge": 1.77, "in_the_perfect_crystal": 2.43}, {"element": "F", "count": 3, "mean_charge": -0.83, "in_the_perfect_crystal": -0.81}]}}}, "second_code": {"method": "Our DFT code repeated the stable states in r²SCAN as single points on VASP's structures and spins, with its own PAW files and its own energies of the elements. It then searched each for a lower electronic state, with the spin free and the atoms held. The structures, the band edges, any change in a larger supercell and any hydrogen-like estimate are taken from the first calculation, so those aren't checked.", "levels_above_valence_band": {"(+2/0)": {"VASP_eV": 4.76, "dft_eV": 4.79, "difference_as_percent_of_the_gap": 0.3}, "(0/−1)": {"VASP_eV": 9.42, "dft_eV": 9.41, "difference_as_percent_of_the_gap": 0.0}, "(−1/−2)": {"VASP_eV": 9.43, "dft_eV": 9.43, "difference_as_percent_of_the_gap": 0.0}, "(−2/−3)": {"VASP_eV": 9.61, "dft_eV": 9.57, "difference_as_percent_of_the_gap": -0.4}, "(−3/−4)": {"VASP_eV": 9.91, "dft_eV": 9.9, "difference_as_percent_of_the_gap": -0.1}}, "formation_energy_from_the_elements_in_mid_gap": {"VASP_eV": 5.3, "dft_eV": 5.27, "difference_as_percent": -0.6}, "search_by_charge": {"+2": "It found no state more than 0.05 eV lower.", "0": "It found no state more than 0.05 eV lower.", "−1": "It found no state more than 0.05 eV lower.", "−2": "It found no state more than 0.05 eV lower.", "−3": "It found no state more than 0.05 eV lower.", "−4": "It found no state more than 0.05 eV lower."}}, "g0w0": {"method": "Our DFT code ran G₀W₀ from r²SCAN, without spin–orbit coupling, on the host's own cell, with a k-mesh of 3×3×2, and on the defect's closed shells, with the supercell's 96 sites and one k-point. A closed shell's quasiparticle gives the level with the atoms held, and our own code corrects that for the cell's size, taking its charge as a point. VASP's energy of the relaxation that follows is added where an electron leaves, and subtracted where one arrives. A level that takes several electrons at once is the mean of its steps. These levels weren't converged in the cell's size or checked against measurements, and a d or f level can depend strongly on the functional from which G₀W₀ starts.", "host's_gap_eV": 12.17, "levels": {"(+2/0)": {"r²SCAN's_level_as_percent_of_HSE06's_gap": 46, "doubt": "Our DFT code warned of this quasiparticle, or it mixes several of r²SCAN's orbitals.", "G₀W₀'s_level_above_its_valence_band_eV": 6.1, "as_percent_of_its_gap": 50, "steps": [{"from_charge": 2, "to_charge": 1, "G₀W₀'s_level_with_the_atoms_held_eV": 10.64, "r²SCAN's_relaxation_energy_eV": 2.91, "change_in_a_larger_supercell_eV": -0.01}, {"from_charge": 0, "to_charge": 1, "G₀W₀'s_level_with_the_atoms_held_eV": 2.59, "r²SCAN's_relaxation_energy_eV": 1.85, "change_in_a_larger_supercell_eV": 0.03}]}, "(0/−1)": {"r²SCAN's_level_as_percent_of_HSE06's_gap": 92, "G₀W₀'s_level_above_its_valence_band_eV": 11.39, "as_percent_of_its_gap": 94, "steps": [{"from_charge": 0, "to_charge": -1, "G₀W₀'s_level_with_the_atoms_held_eV": 12.22, "r²SCAN's_relaxation_energy_eV": 0.84, "change_in_a_larger_supercell_eV": 0.01}]}, "(−1/−2)": {"r²SCAN's_level_as_percent_of_HSE06's_gap": 92, "G₀W₀'s_level_above_its_valence_band_eV": 10.66, "as_percent_of_its_gap": 88, "steps": [{"from_charge": -2, "to_charge": -1, "G₀W₀'s_level_with_the_atoms_held_eV": 8.96, "r²SCAN's_relaxation_energy_eV": 1.76, "change_in_a_larger_supercell_eV": -0.05}]}, "(−2/−3)": {"r²SCAN's_level_as_percent_of_HSE06's_gap": 94, "G₀W₀'s_level_above_its_valence_band_eV": 11.15, "as_percent_of_its_gap": 92, "steps": [{"from_charge": -2, "to_charge": -3, "G₀W₀'s_level_with_the_atoms_held_eV": 12.34, "r²SCAN's_relaxation_energy_eV": 1.12, "change_in_a_larger_supercell_eV": -0.07}]}, "(−3/−4)": {"r²SCAN's_level_as_percent_of_HSE06's_gap": 97, "G₀W₀'s_level_above_its_valence_band_eV": 11.23, "as_percent_of_its_gap": 92, "steps": [{"from_charge": -4, "to_charge": -3, "G₀W₀'s_level_with_the_atoms_held_eV": 9.84, "r²SCAN's_relaxation_energy_eV": 1.28, "change_in_a_larger_supercell_eV": 0.11}]}}}}, "HSE06": {"method": {"name": "HSE06 supercell at one k-point, with the atoms relaxed from where r²SCAN left them after a search in PBEsol, and corrected for its size, with r²SCAN's changes of energy in a larger supercell of 192 atoms", "program": "Our DFT code, after the semilocal runs in VASP 6.6.1, with our own scripts for the search, the relaxations and the size correction", "known_error": "As it's run here, against 18 measured levels of s and p elements on a site (13 in Si or Ge), this method was 0.08 eV off on average, or 9% of the gap (36% at worst), and mostly too high, where guessing mid-gap is 32% off. That passed our mark. The tests of the method as it's run here weren't blind: the calculation, and our rules for which values count, were refined after results on those cases had been seen, though nothing was fitted to them."}, "values": {"host_band_gap_eV": 10.22, "stable_charges": [2, 0, -2, -3, -4], "further_charges_may_be_stable": true, "transition_levels": [{"charges": "+2/0", "above_valence_band_eV": 4.96, "below_conduction_band_eV": 5.27}, {"charges": "0/-2", "above_valence_band_eV": 9.47, "below_conduction_band_eV": 0.75}, {"charges": "-2/-3", "above_valence_band_eV": 9.55, "below_conduction_band_eV": 0.68}, {"charges": "-3/-4", "above_valence_band_eV": 9.97, "below_conduction_band_eV": 0.26}]}}, "DD-RSH-CAM": {"method": {"name": "DD-RSH-CAM supercell at one k-point, with the atoms relaxed from where r²SCAN left them after a search in PBEsol, and corrected for its size, with r²SCAN's changes of energy in a larger supercell of 192 atoms", "program": "Our DFT code, after the semilocal runs in VASP 6.6.1, with our own scripts for the search, the relaxations and the size correction", "known_error": "As it's run here, against 16 measured levels of s and p elements on a site (13 in Si or Ge), this method was 0.10 eV off on average, or 10% of the gap (42% at worst), and mostly too high, where guessing mid-gap is 31% off. That passed our mark. It gave no value for 2 more. The tests of the method as it's run here weren't blind: the calculation, and our rules for which values count, were refined after results on those cases had been seen, though nothing was fitted to them."}, "values": {"host_band_gap_eV": 13.52, "stable_charges": [2, 0, -2, -3, -4], "further_charges_may_be_stable": true, "transition_levels": [{"charges": "+2/0", "above_valence_band_eV": 7.38, "below_conduction_band_eV": 6.14}, {"charges": "0/-2", "above_valence_band_eV": 11.94, "below_conduction_band_eV": 1.58}, {"charges": "-2/-3", "above_valence_band_eV": 12.0, "below_conduction_band_eV": 1.51}, {"charges": "-3/-4", "above_valence_band_eV": 12.44, "below_conduction_band_eV": 1.08}]}}}, "agreement": "The functionals r²SCAN, HSE06 and DD-RSH-CAM agree that this defect can turn positive (a donor level) or negative (an acceptor level), but not on its charges: in r²SCAN it is stable at a charge of +2, 0, −1, −2, −3 and −4; in HSE06 and DD-RSH-CAM at +2, 0, −2, −3 and −4. A level counts here however deep it is, and needn't dope the crystal. Further charges may be stable in each. Of the levels that can be compared, (+2/0) differs most: r²SCAN, HSE06 and DD-RSH-CAM put it 46%, 49% and 55% of the way up their gaps, and differ by 9% of the gap. These results aren't independent: the hybrids start from r²SCAN's structures and spins, or from each other's, and try no other charge, and r²SCAN takes HSE06's band edges.", "formation_energy_from_the_elements_in_mid_gap": {"about": "The guest comes from its element at 0 K, and any atom that it replaces returns to its own, so no compound limits their chemical potentials. The Fermi level is in the middle of HSE06's gap, and each method has its own lowest charge there. The elements have r²SCAN's structures and magnetic orders in each method, but for weak moments and moves worth under 0.05 eV, and any change that r²SCAN found in a larger supercell is added in each. Unless it's noted otherwise, the r²SCAN and rev-vdW-DF2 values are VASP's, shifted by our DFT code's difference from it on single points in r²SCAN. The HSE06 value comes from the same code and supercells as its levels, with no dispersion forces. The rev-vdW-DF2 value comes from single points in VASP on r²SCAN's structures and spins, at each charge within 0.5 eV of the lowest in r²SCAN. HSE06's and rev-vdW-DF2's formation energies haven't been checked against measurements.", "r²SCAN": {"program": "VASP, shifted towards our DFT code", "charge": 0, "energy_eV": 5.27}, "HSE06": {"program": "our DFT code", "charge": 0, "energy_eV": 5.08, "by_charge_with_fermi_level_at_valence_band_top_eV": {"+2": -4.84, "0": 5.08, "−2": 24.02, "−3": 33.57, "−4": 43.54}}, "rev-vdW-DF2": {"program": "VASP, shifted towards our DFT code", "charge": 0, "energy_eV": 5.06}, "agreement": {"on_the_sign": "they agree", "spread_eV": 0.21, "spread_as_percent_of_the_mean_size": 4}}, "explaining_quantities": {"about": "These are for the first supercell, and the charges that came out stable, except those whose energy is only an estimate. Each functional relaxes from the last one's structure, and stops once it's predicted to gain under 8 meV more (16 in r²SCAN, after its first step), so distances may be a few hundredths of an Å off its own minimum, or still the last one's. One k-point can split bonds that should be equal, by as much as 6% for a soft centre in a narrow gap, and so a splitting of that size doesn't show a real distortion. A guest's move off its site may be false too. Orbitals are Kohn–Sham ones at the supercell's one k-point, which misses the band edges, and count from that functional's own valence-band top with no correction for the cell's charge, so they aren't transition levels. The nearest atoms needn't all be bonded.", "host_band_edges_on_r²SCAN's_structure_with_the_mean_potentials_aligned": {"r²SCAN": {"valence_band_top_eV": 0.0, "conduction_band_bottom_eV": 8.68}, "HSE06": {"valence_band_top_eV": -1.09, "conduction_band_bottom_eV": 9.17}}, "host_static_permittivity_in_r²SCAN_principal_values": [9.2, 9.3, 14.2], "r²SCAN": {"moments_and_shares": "within VASP's atomic spheres", "nearest_atoms_of_the_replaced_atom_Å": {"Y": [2.29, 2.3, 2.3], "F": [2.51, 2.56, 2.58, 2.59, 2.59, 2.77, 2.77, 2.81]}, "by_charge": {"+2": {"nearest_atoms_Å": {"F": [1.12, 1.17, 2.27, 2.27, 2.39, 2.49], "Y": [2.88, 2.93, 2.96, 2.96, 3.18]}, "guest_off_its_site_Å": 1.75, "largest_move_of_a_host_atom_Å": 1.31, "the_cell's_moment_μB": 0, "highest_filled_orbital": {"eV": -0.07, "percent_on_the_guest": 0}, "lowest_empty_orbital": {"eV": 7.76, "percent_on_the_guest": 0}}, "0": {"no_atom_moved_in_this_functional": true, "nearest_atoms_Å": {"Y": [2.25, 2.26, 2.3], "F": [2.48, 2.53, 2.53, 2.56, 2.58, 2.75, 2.77, 2.79]}, "guest_off_its_site_Å": 0.03, "largest_move_of_a_host_atom_Å": 0.04, "the_cell's_moment_μB": 0, "highest_filled_orbital": {"eV": 2.02, "percent_on_the_guest": 42}, "lowest_empty_orbital": {"eV": 8.6, "percent_on_the_guest": 0}}, "-1": {"nearest_atoms_Å": {"Y": [2.21, 2.24, 2.27], "F": [2.5, 2.51, 2.56, 2.67, 2.69, 2.73, 2.87, 2.94]}, "guest_off_its_site_Å": 0.11, "largest_move_of_a_host_atom_Å": 0.36, "the_cell's_moment_μB": 1, "moment_on_the_guest_μB": 0.0, "highest_filled_orbital": {"eV": 7.43, "percent_on_the_guest": 1}, "lowest_empty_orbital": {"eV": 8.54, "percent_on_the_guest": 0}}, "-2": {"nearest_atoms_Å": {"Y": [2.13, 2.19, 2.28], "F": [2.31, 2.34, 2.36, 2.48, 2.72, 3.0, 3.15, 3.24]}, "guest_off_its_site_Å": 0.88, "largest_move_of_a_host_atom_Å": 0.39, "the_cell's_moment_μB": 0, "highest_filled_orbital": {"eV": 7.02, "percent_on_the_guest": 3}, "lowest_empty_orbital": {"eV": 8.52, "percent_on_the_guest": 0}}, "-3": {"nearest_atoms_Å": {"Y": [2.05, 2.1, 2.13, 3.58], "F": [2.23, 2.38, 2.45, 2.56, 2.64, 2.97, 3.12]}, "guest_off_its_site_Å": 0.93, "largest_move_of_a_host_atom_Å": 0.52, "the_cell's_moment_μB": 1, "moment_on_the_guest_μB": 0.0, "highest_filled_orbital": {"eV": 7.33, "percent_on_the_guest": 0}, "lowest_empty_orbital": {"eV": 8.7, "percent_on_the_guest": 0}}, "-4": {"nearest_atoms_Å": {"Y": [2.04, 2.08, 2.16, 3.42], "F": [2.25, 2.36, 2.46, 2.7, 2.89, 3.03, 3.05]}, "guest_off_its_site_Å": 0.95, "largest_move_of_a_host_atom_Å": 0.7, "the_cell's_moment_μB": 0, "highest_filled_orbital": {"eV": 7.16, "percent_on_the_guest": 0}, "lowest_empty_orbital": {"eV": 8.67, "percent_on_the_guest": 0}}}}, "HSE06": {"moments_and_shares": "Hirshfeld's and Voronoi's, in our DFT code", "nearest_atoms_of_the_replaced_atom_Å": {"Y": [2.29, 2.3, 2.3], "F": [2.51, 2.56, 2.58, 2.6, 2.59, 2.77, 2.78, 2.81]}, "by_charge": {"+2": {"nearest_atoms_Å": {"F": [1.1, 1.16, 2.27, 2.33, 2.43, 2.47], "Y": [2.85, 2.94, 2.95, 3.01, 3.16]}, "guest_off_its_site_Å": 1.69, "largest_move_of_a_host_atom_Å": 1.3, "the_cell's_moment_μB": 0, "highest_filled_orbital": {"eV": -0.05, "percent_on_the_guest": 0}, "lowest_empty_orbital": {"eV": 9.38, "percent_on_the_guest": 4}}, "0": {"nearest_atoms_Å": {"Y": [2.24, 2.27, 2.29], "F": [2.45, 2.55, 2.55, 2.57, 2.59, 2.75, 2.77, 2.79]}, "guest_off_its_site_Å": 0.03, "largest_move_of_a_host_atom_Å": 0.04, "the_cell's_moment_μB": 0, "highest_filled_orbital": {"eV": 2.48, "percent_on_the_guest": 71}, "lowest_empty_orbital": {"eV": 10.14, "percent_on_the_guest": 10}}, "-2": {"nearest_atoms_Å": {"Y": [2.07, 2.17, 2.29], "F": [2.28, 2.38, 2.39, 2.45, 2.7, 2.95, 3.15, 3.28]}, "guest_off_its_site_Å": 0.87, "largest_move_of_a_host_atom_Å": 0.42, "the_cell's_moment_μB": 0, "highest_filled_orbital": {"eV": 7.82, "percent_on_the_guest": 16}, "lowest_empty_orbital": {"eV": 9.95, "percent_on_the_guest": 10}}, "-3": {"nearest_atoms_Å": {"Y": [2.05, 2.09, 2.12, 3.59], "F": [2.21, 2.38, 2.45, 2.57, 2.64, 2.92, 3.12]}, "guest_off_its_site_Å": 0.92, "largest_move_of_a_host_atom_Å": 0.56, "the_cell's_moment_μB": 1, "moment_on_the_guest_μB": 0.03, "highest_filled_orbital": {"eV": 8.08, "percent_on_the_guest": 11}, "lowest_empty_orbital": {"eV": 10.07, "percent_on_the_guest": 9}}, "-4": {"nearest_atoms_Å": {"Y": [2.06, 2.08, 2.13, 3.43], "F": [2.2, 2.35, 2.46, 2.67, 2.89, 2.99, 3.03]}, "guest_off_its_site_Å": 0.97, "largest_move_of_a_host_atom_Å": 0.67, "the_cell's_moment_μB": 0, "highest_filled_orbital": {"eV": 7.99, "percent_on_the_guest": 9}, "lowest_empty_orbital": {"eV": 10.15, "percent_on_the_guest": 3}}}}, "DD-RSH-CAM": {"moments_and_shares": "Hirshfeld's and Voronoi's, in our DFT code", "nearest_atoms_of_the_replaced_atom_Å": {"Y": [2.29, 2.29, 2.31], "F": [2.5, 2.55, 2.57, 2.61, 2.61, 2.75, 2.79, 2.81]}, "by_charge": {"+2": {"nearest_atoms_Å": {"F": [1.07, 1.16, 2.3, 2.34, 2.44, 2.45], "Y": [2.82, 2.93, 2.98, 3.01, 3.18]}, "guest_off_its_site_Å": 1.65, "largest_move_of_a_host_atom_Å": 1.38, "the_cell's_moment_μB": 0, "highest_filled_orbital": {"eV": -0.11, "percent_on_the_guest": 0}, "lowest_empty_orbital": {"eV": 12.7, "percent_on_the_guest": 2}}, "0": {"nearest_atoms_Å": {"Y": [2.27, 2.27, 2.32], "F": [2.49, 2.52, 2.54, 2.59, 2.6, 2.76, 2.77, 2.79]}, "guest_off_its_site_Å": 0.02, "largest_move_of_a_host_atom_Å": 0.02, "the_cell's_moment_μB": 0, "highest_filled_orbital": {"eV": 3.58, "percent_on_the_guest": 74}, "lowest_empty_orbital": {"eV": 13.61, "percent_on_the_guest": 12}}, "-2": {"nearest_atoms_Å": {"Y": [2.11, 2.18, 2.32], "F": [2.3, 2.35, 2.38, 2.49, 2.7, 2.96, 3.09, 3.28]}, "guest_off_its_site_Å": 0.89, "largest_move_of_a_host_atom_Å": 0.42, "the_cell's_moment_μB": 0, "highest_filled_orbital": {"eV": 9.34, "percent_on_the_guest": 16}, "lowest_empty_orbital": {"eV": 13.34, "percent_on_the_guest": 11}}, "-3": {"nearest_atoms_Å": {"Y": [2.07, 2.07, 2.12], "F": [2.21, 2.41, 2.45, 2.6, 2.65, 2.84, 3.09, 3.55]}, "guest_off_its_site_Å": 0.94, "largest_move_of_a_host_atom_Å": 0.62, "the_cell's_moment_μB": 1, "moment_on_the_guest_μB": 0.03, "highest_filled_orbital": {"eV": 9.58, "percent_on_the_guest": 11}, "lowest_empty_orbital": {"eV": 13.43, "percent_on_the_guest": 8}}, "-4": {"nearest_atoms_Å": {"Y": [2.08, 2.08, 2.13, 3.47], "F": [2.21, 2.36, 2.47, 2.66, 2.94, 2.96, 3.01]}, "guest_off_its_site_Å": 0.95, "largest_move_of_a_host_atom_Å": 0.65, "the_cell's_moment_μB": 0, "highest_filled_orbital": {"eV": 9.54, "percent_on_the_guest": 10}, "lowest_empty_orbital": {"eV": 13.47, "percent_on_the_guest": 4}}}}}, "structure": {"host": {"relaxed_in": "r²SCAN", "relaxed_by": "our DFT code", "cell": {"a": 6.373, "b": 6.861, "c": 4.377}, "sites": [["Y", "4c", 0.1311, 0.25, 0.0619], ["F", "4c", 0.4773, 0.25, 0.9116], ["F", "8d", 0.1653, 0.5632, 0.8795]], "starting_structure": "a measured one from the Crystallography Open Database"}, "defect_in_r²SCAN": {"supercell_vectors_Å": [[6.373, -6.861, 4.377], [-6.373, -6.861, -4.377], [6.373, 0.0, -8.753]], "the_16_nearest_atoms_from_the_guest_by_charge_Å": {"+2": [["F", -0.1, -1.11, 0.07], ["F", 0.25, 1.13, 0.15], ["F", 2.08, -0.07, -0.91], ["F", -1.12, -0.05, -1.98], ["F", -2.28, 0.7, 0.24], ["F", -0.91, -0.09, 2.32], ["Y", 0.77, -1.6, 2.27], ["Y", 0.8, -1.39, -2.45], ["Y", -1.11, 2.09, 1.77], ["Y", -2.51, -1.4, -0.71], ["Y", 2.39, 2.09, -0.11], ["F", 0.94, 0.79, -3.04], ["F", -1.06, -2.62, -1.96], ["F", 1.98, -2.65, -0.95], ["F", 2.88, -1.41, 1.4], ["F", 0.87, 3.22, 1.22]], "0": [["Y", 1.3, 1.25, -1.36], ["Y", -1.86, 1.24, 0.26], ["Y", -0.2, -2.15, 0.8], ["F", -2.07, -0.88, 1.06], ["F", -0.9, 1.24, -2.01], ["F", 0.02, 2.53, 0.02], ["F", 1.07, -0.89, -2.14], ["F", 1.08, -0.87, 2.17], ["F", 2.28, 1.25, 0.92], ["F", -1.18, -2.16, -1.27], ["F", -0.89, 1.26, 2.33], ["F", 2.01, -2.17, 0.15], ["F", -3.18, -0.03, -1.12], ["F", 3.2, -0.03, -1.12], ["Y", 1.3, 1.26, 3.0], ["F", -1.19, -2.17, 3.12]], "-1": [["Y", -1.75, 1.28, 0.44], ["Y", 1.32, 1.3, -1.26], ["Y", -0.17, -2.1, 0.84], ["F", -2.03, -0.84, 1.18], ["F", 1.11, -0.85, -2.09], ["F", -0.82, 1.32, -2.03], ["F", 1.1, -0.9, 2.25], ["F", 0.02, 2.69, -0.01], ["F", -1.17, -2.15, -1.22], ["F", 2.38, 1.32, 0.92], ["F", 2.04, -2.11, 0.2], ["F", -1.15, 1.39, 2.65], ["F", -3.12, 0.02, -1.02], ["Y", 1.16, 1.3, 2.86], ["F", 3.24, 0.02, -1.08], ["F", -2.08, -0.83, -3.23]], "-2": [["Y", -1.25, 1.41, 0.99], ["Y", 0.34, -1.7, 1.34], ["Y", 1.73, 1.39, -0.54], ["F", -0.32, 1.67, -1.56], ["F", 1.64, -0.71, -1.52], ["F", -0.69, -2.14, -0.73], ["F", -1.62, -0.65, 1.77], ["F", -2.67, 0.18, -0.47], ["F", 0.48, 2.9, 0.57], ["F", -1.56, -0.65, -2.65], ["F", 2.54, -1.86, 0.77], ["Y", 0.31, -1.95, -2.91], ["F", 1.64, -0.85, 3.01], ["F", -0.65, 1.63, 3.2], ["F", 3.0, 1.59, 1.55], ["Y", -2.89, -1.97, -1.3]], "-3": [["Y", 0.54, -1.56, 1.22], ["Y", 1.73, 1.15, -0.33], ["Y", -1.23, 1.4, 1.03], ["F", -0.23, 1.58, -1.56], ["F", -0.6, -2.18, -0.74], ["F", -1.53, -0.71, 1.77], ["F", 1.78, -0.77, -1.67], ["F", -2.6, 0.12, -0.45], ["F", 0.52, 2.87, 0.57], ["F", -1.48, -0.72, -2.65], ["Y", 0.41, -2.01, -2.93], ["F", 2.79, -2.1, 0.86], ["F", 1.7, -0.92, 3.06], ["F", -0.57, 1.58, 3.22], ["Y", -2.8, -2.03, -1.29], ["F", -2.51, 2.7, -0.46]], "-4": [["Y", 0.58, -1.53, 1.21], ["Y", 1.7, 1.14, -0.35], ["Y", -1.23, 1.44, 1.04], ["F", -0.29, 1.65, -1.49], ["F", -0.72, -2.15, -0.64], ["F", -1.52, -0.64, 1.83], ["F", -2.66, 0.19, -0.38], ["F", 1.97, -0.46, -2.06], ["F", 0.49, 2.92, 0.63], ["F", -1.53, -0.6, -2.57], ["Y", 0.39, -1.85, -2.85], ["F", 1.64, -0.84, 3.12], ["F", -0.62, 1.62, 3.22], ["Y", -2.86, -1.95, -1.24], ["F", -2.55, 2.76, -0.4], ["F", 2.79, -2.26, 1.19]]}}}, "notes": {"on all the methods": ["Charges from +2 to −4 were calculated, in a supercell of 96 atoms whose images lie 10.3 Å apart. There, at one mean-value k-point, away from Γ, VASP relaxed 169 defect structures with PBEsol, and then, with r²SCAN, the best at each charge that the defect held. A relaxation stops, often at its first step in the second functional, once it is predicted to gain under 4 meV more in the first or 8 meV in the second (16 after its first step), and that gain is counted. One that runs out of steps may have up to 50 meV left. The size correction (after Kumagai and Oba) uses a static permittivity of 9.2 to 14.2 by axis. Of the structures in PBEsol, 64 began from random distortions on the reported site, at charges of +2, 0, −1, −2, −3 and −4, and one of these came to no usable end. Where PBEsol left other forms near the best there, the lowest few were relaxed in r²SCAN too. Last, 13 in PBEsol began from the best structure of a nearby charge. That stage found no clearly lower state that is counted. Since the first supercell's size can decide between close structures, one more of them, at a charge of −2, was relaxed in r²SCAN in a larger one too. No clearly lower state came of that. Each of two sites of F had its own search through the charges. The numbers here are for the site F2, on which the defect costs least in r²SCAN, to within 0.1 eV, in mid-gap.", "The levels on the other site are only for information, and are from r²SCAN's energies in the first supercell, counted from HSE06's valence-band top. On F1 it costs 0.10 eV more in mid-gap, and has (+2/0) at 4.81 eV; (0/−1) at 9.17 eV; (−1/−2) at 9.93 eV.", "An electron that might trap itself beside it wasn't sought.", "Only the nearest neighbours are listed, so longer bonds may be left out.", "An element's sites are numbered in the order in which the structure lists them.", "Every value leaves out spin–orbit coupling, which in r²SCAN hardly changes the host's gap.", "The host was relaxed with its symmetry kept. On a coarser k-mesh that both codes took, VASP's gap with the supercell's PAW files differs from our DFT code's in HSE06 by −0.010 eV (−0.1%), and in DD-RSH-CAM by −0.026 eV (−0.2%).", "DD-RSH-CAM's share of exact exchange comes from the electronic permittivity in r²SCAN, and wasn't made self-consistent. Fitted to the screening in the random-phase approximation on r²SCAN's bands, its inverse range is 1.52 Å⁻¹.", "The search can still miss a lower structure. In 91 settled defects of a random sample, twelve further random starting structures at each charge that they held lowered the least energy at some Fermi level by over 0.1 eV in 11, in r²SCAN's first supercell. The median of those falls was 0.4 eV (17% of the gap), and the largest 1.9 eV. Counting unstable charges too, 27 of 424 states fell by over 0.1 eV. This record's values include no such further random structures.", "To scale any error here, 0.1 eV is 0.98% of this crystal's gap in HSE06. The tests and other runs of ours that the methods' notes cite mostly used earlier builds of the programs."], "on r²SCAN": ["Aligned by the mean electrostatic potential, HSE06's valence-band top lies 1.09 eV below r²SCAN's, and its conduction-band bottom 0.48 eV above r²SCAN's, whose gap is 8.68 eV with the supercell's settings. Unless it is said below, a deep level stays put while those edges move, so its depth changes by that edge's shift.", "With r²SCAN, VASP also relaxed the states that are stable or nearly so in a larger supercell, of 192 atoms whose images lie 13.7 Å apart, and corrected them likewise. That changed their energies by −0.02 eV at +2, −0.03 eV at +1, 0.00 eV at 0, +0.01 eV at −1, −0.04 eV at −2, −0.11 eV at −3 and 0.00 eV at −4. The results include those changes, while the structures and the relaxation that follows a capture are the first cell's. Any other charge takes the change of the nearest one that was repeated. Counting from the valence-band top, the first cell alone gave (+2/0) at 4.75 eV; (0/−1) at 9.41 eV; (−1/−2) at 9.48 eV; (−2/−3) at 9.67 eV; (−3/−4) at 9.80 eV. A still larger cell might move (−3/−4) by up to as much again, either way.", "The level (+2/0) takes more than one electron at once (negative U), and there the charge +1 lies 1.01 eV higher with its hole self-trapped (and its self-interaction taken out).", "At a charge of 0, it has 3 Y at 2.25 to 2.30 Å and 7 F at 2.48 to 2.77 Å, where F had 3 Y at 2.30 Å and 7 F at 2.51 to 2.77 Å. At a charge of −1, with one unpaired electron and 79% of the atoms' spin on two Y, it has 3 Y at 2.21 to 2.27 Å and 7 F at 2.50 to 2.87 Å, where F had 3 Y at 2.30 Å and 7 F at 2.51 to 2.77 Å. At a charge of +2, it has 4 F at 1.12 to 2.49 Å, where F had 3 Y at 2.30 Å and 7 F at 2.51 to 2.77 Å (of which 3 Y are now 2.88 to 3.18 Å away and 3 F are now 3.55 to 4.29 Å away), and lies 1.7 Å off the site, and one F atom has moved 1.3 Å towards the defect's site. At a charge of −2, it has 3 Y at 2.13 to 2.28 Å and 4 F at 2.31 to 2.48 Å, where F had 3 Y at 2.30 Å and 7 F at 2.51 to 2.77 Å (of which 3 F are now 3.00 to 3.73 Å away), and lies 0.9 Å off the site. At a charge of −3, with one unpaired electron and 82% of the atoms' spin on two Y, it has 3 Y at 2.05 to 2.13 Å and 4 F at 2.23 to 2.56 Å, where F had 3 Y at 2.30 Å and 7 F at 2.51 to 2.77 Å (of which 3 F are now 2.97 to 3.80 Å away), and lies 0.9 Å off the site.", "At a charge of −1 the defect can capture a hole from the valence-band top, which frees 9.42 eV. The atoms then move, by 4.1 amu^½ Å in mass-weighted distance, and give 1.67 eV to phonons, so the emission peaks at 7.75 eV. Of that relaxation, 0.52 eV is the correction for the cell's size, mostly for the ions' polarisation beyond it. The motion and its forces are only those within the cell. By the forces that set off that motion, the phonons' mean energy is 51 meV, and so the Huang–Rhys factor is 33. That makes the band 0.69 eV wide at half its height in the cold, and 0.79 eV at 300 K. The two states' parabolas cross 9.0 eV up, which is the classical barrier to capture without light. Any error in HSE06's gap passes into these energies. Stiff modes rule the phonons' mean energy, so the Huang–Rhys factor is a lower bound. The hole is taken from its band's edge, though by this method it first traps itself in this crystal, by 1.56 eV, which would lower the zero-phonon line by as much. In our tests of an earlier version of this method in GaN, emission peaks were 0.15 to 0.9 eV too low, or 4 to 26% of its gap.", "The search stops at a charge of −4, though the defect may have room for more electrons. So a level may be missing, and the formation energy too high where the Fermi level is high.", "With the Fermi level at the valence-band top, the formation energy is −3.43 eV at a charge of +1. By these runs that charge is never stable.", "F₂ and H₂ are taken as no richer than at 1000 K and 1 bar, and all else is at 0 K. With the Fermi level less than 4.60 eV above the valence-band top, or less than 0.67 eV below the conduction-band bottom, its energy is below zero, so it would form until it had pushed the Fermi level back.", "The size correction reaches 2.6 eV in the first supercell, so the energy at a charge of −3 and −4 is less sure. The level (−3/−4) lies inside r²SCAN's own conduction band, and would leave the gap if it moved with that edge to HSE06's. By this method, the last electron at a charge of −1, −2, −3 and −4 is bound hardly more deeply, if at all, than one that traps itself in the perfect crystal, which gains 1.32 eV with its self-interaction avoided. So it may belong or pass to the host, and those charges may not be stable. The charges −1 and −2 are stable by 0.09 eV at most, which is within this method's error, so they may not all be stable. Its structure at a charge of −4 isn't described here, and may differ by bonds that are broken or made. HSE06 often makes so wide a gap too narrow, by a few tenths of an eV or, in the widest, by over 2 eV, so levels may lie further from one edge or both than is given, and one just inside the true gap may be missed. The edges' error also passes into the formation energies of charged states, and of those with a shallow or localised carrier.", "The chemical potentials rest on energies at 0 K in r²SCAN, by our DFT code, of the elements, the host and any competing phases, each relaxed within its symmetry and searched for lower magnetic states in small cells. Those phases were picked from lists of known and predicted crystals by earlier calculations and learned potentials' estimates, so one may have been missed. Unmeasured cells that seem to be only the host with a little of the guest weren't counted.", "Between the charges 0 and −1 this H's Bader charge changes by only 0.06 e, so the carriers that make that difference probably lie mostly on the host's atoms.", "Between the charges −1 and −2 this H's Bader charge changes by only 0.05 e, so the carriers that make that difference probably lie mostly on the host's atoms."], "on HSE06": ["Our DFT code then relaxed the perfect cell and eight of the defect's structures in HSE06, on the same lattice. The perfect cell's atoms moved by up to 0.01 Å, which gained 0.02 eV, and the defect's structures were given the same moves beforehand. The valence-band top and the gap of 10.23 eV are HSE06's by our DFT code for the crystal's own cell, whose atoms were relaxed likewise, but on a k-mesh and with its symmetry kept. That narrowed the gap by 0.03 eV.", "At each structure's end our DFT code searched for a lower electronic state, with the net spin free. The atoms were held in that search, so it can miss a state that is lower only once they have moved. For the states that count it found none more than 0.03 eV lower.", "With r²SCAN, VASP also relaxed the states that are stable or nearly so in a larger supercell, of 192 atoms whose images lie 13.7 Å apart, and corrected them likewise. That changed their energies by −0.02 eV at +2, −0.03 eV at +1, 0.00 eV at 0, +0.01 eV at −1, −0.04 eV at −2, −0.11 eV at −3 and 0.00 eV at −4. HSE06 wasn't run in that cell, and its energies at those charges are given the same changes. A still larger cell might move a level by up to as much again, either way. Any other charge takes the change of the nearest one that was repeated.", "As the Fermi level rises through the gap, the defect's charge goes from +2 to 0, then −2, then −3, then −4. (+2/0) lies 4.96 eV above the valence-band top and 5.27 eV below the conduction-band bottom. It takes more than one electron at once (negative U), and there the charge +1 lies 1.58 eV higher. (0/−2) lies 9.47 eV above the valence-band top and 0.75 eV below the conduction-band bottom. It takes more than one electron at once, but there the charge −1 lies 0.06 eV higher, so near that a negative U isn't shown. (−2/−3) lies 9.55 eV above the valence-band top and 0.68 eV below the conduction-band bottom. (−3/−4) lies 9.97 eV above the valence-band top and 0.26 eV below the conduction-band bottom.", "Counting from the valence-band top, the study from r²SCAN's energies, in HSE06's gap of 10.26 eV on r²SCAN's structure, has (+2/0) at 4.76 eV; (0/−1) at 9.42 eV; (−1/−2) at 9.43 eV; (−2/−3) at 9.60 eV; (−3/−4) at 9.91 eV.", "At a charge of 0, it has 3 Y at 2.24 to 2.29 Å and 7 F at 2.45 to 2.79 Å, where F had 3 Y at 2.30 Å and 7 F at 2.51 to 2.78 Å. At a charge of +2, it has 4 F at 1.10 to 2.47 Å, where F had 3 Y at 2.30 Å and 7 F at 2.51 to 2.78 Å (of which 3 Y are now 2.85 to 3.16 Å away and 3 F are now 3.51 to 4.25 Å away), and lies 1.7 Å off the site, and one F atom has moved 1.3 Å towards the defect's site. At a charge of −2, it has 3 Y at 2.07 to 2.29 Å and 4 F at 2.28 to 2.45 Å, where F had 3 Y at 2.30 Å and 7 F at 2.51 to 2.78 Å (of which 3 F are now 2.95 to 3.72 Å away), and lies 0.9 Å off the site. At a charge of −3, with one unpaired electron and 72% of the atoms' spin on two Y, it has 3 Y at 2.05 to 2.12 Å and 4 F at 2.21 to 2.57 Å, where F had 3 Y at 2.30 Å and 7 F at 2.51 to 2.78 Å (of which 3 F are now 2.92 to 3.78 Å away), and lies 0.9 Å off the site. At a charge of −4, it has 3 Y at 2.06 to 2.13 Å and 3 F at 2.20 to 2.46 Å, where F had 3 Y at 2.30 Å and 7 F at 2.51 to 2.78 Å (of which 4 F are now 2.89 to 3.83 Å away), and lies 1.0 Å off the site.", "The defect's own relaxation in HSE06 gained 0.03 eV at +2, 0.01 eV at +1, 0.01 eV at 0, 0.01 eV at −1, 0.02 eV at −2, 0.04 eV at −3 and 0.04 eV at −4.", "The following capture's numbers are only for information, and aren't settled, since one of its two states isn't counted as stable. At a charge of −2 the defect can capture a hole from the valence-band top, which frees 9.42 eV. The atoms then move, by 4.3 amu^½ Å in mass-weighted distance, and give 1.80 eV to phonons, so the emission peaks at 7.61 eV. Of that relaxation, 0.53 eV is the correction for the cell's size, mostly for the ions' polarisation beyond it. The motion and its forces are only those within the cell. By the forces that set off that motion, the phonons' mean energy is 46 meV, and so the Huang–Rhys factor is 39. That makes the band 0.68 eV wide at half its height in the cold, and 0.81 eV at 300 K. The two states' parabolas cross 8.0 eV up, which is the classical barrier to capture without light. Any error in HSE06's gap passes into these energies. This capture is at the level (−1/−2), 9.42 eV above the valence-band top and 0.81 eV below the conduction-band bottom. That isn't among the levels above, since the state at a charge of −1 misses being stable by 0.06 eV where it comes nearest. In that state, with one unpaired electron and 64% of the atoms' spin on two Y, it has 3 Y at 2.21 to 2.28 Å and 7 F at 2.48 to 2.90 Å, where F had 3 Y at 2.30 Å and 7 F at 2.51 to 2.78 Å.", "That near the conduction-band bottom, and at so high a charge, (−3/−4) may not lie in the gap at all, given the error of the correction for the cell's size. The search stops at a charge of −4, though the defect may have room for more electrons. So a level may be missing where the Fermi level is high.", "In the study in r²SCAN, the last electron at a charge of −2, −3 and −4 is bound hardly more deeply, if at all, than one that traps itself in the perfect crystal, which gains 1.32 eV with its self-interaction avoided. So it may belong or pass to the host, and those charges may not be stable. HSE06 often makes so wide a gap too narrow, by a few tenths of an eV or, in the widest, by over 2 eV, so levels may lie further from one edge or both than is given, and one just inside the true gap may be missed."], "on DD-RSH-CAM": ["Our DFT code then relaxed the perfect cell and eight of the defect's structures in DD-RSH-CAM, on the same lattice. The perfect cell's atoms moved by up to 0.03 Å, which gained 0.12 eV, and the defect's structures were given the same moves beforehand. The valence-band top and the gap of 13.52 eV are DD-RSH-CAM's by our DFT code for the crystal's own cell, whose atoms were relaxed likewise, but on a k-mesh and with its symmetry kept. That narrowed the gap by 0.08 eV. DD-RSH-CAM's share of exact exchange falls from 100% at short range to 39% at long range, which is the inverse of the crystal's electronic permittivity, and is half way between at 0.3 Å.", "At each structure's end our DFT code searched for a lower electronic state, with the net spin free. The atoms were held in that search, so it can miss a state that is lower only once they have moved. For the states that count it found none more than 0.03 eV lower.", "With r²SCAN, VASP also relaxed the states that are stable or nearly so in a larger supercell, of 192 atoms whose images lie 13.7 Å apart, and corrected them likewise. That changed their energies by −0.02 eV at +2, −0.03 eV at +1, 0.00 eV at 0, +0.01 eV at −1, −0.04 eV at −2, −0.11 eV at −3 and 0.00 eV at −4. DD-RSH-CAM wasn't run in that cell, and its energies at those charges are given the same changes. A still larger cell might move a level by up to as much again, either way. Any other charge takes the change of the nearest one that was repeated.", "As the Fermi level rises through the gap, the defect's charge goes from +2 to 0, then −2, then −3, then −4. (+2/0) lies 7.38 eV above the valence-band top and 6.14 eV below the conduction-band bottom. It takes more than one electron at once (negative U), and there the charge +1 lies 1.71 eV higher. (0/−2) lies 11.94 eV above the valence-band top and 1.58 eV below the conduction-band bottom. It takes more than one electron at once, but there the charge −1 lies 0.06 eV higher, so near that a negative U isn't shown. (−2/−3) lies 12.00 eV above the valence-band top and 1.51 eV below the conduction-band bottom. (−3/−4) lies 12.44 eV above the valence-band top and 1.08 eV below the conduction-band bottom.", "Counting from the valence-band top, the study from r²SCAN's energies, in HSE06's gap of 10.3 eV, has (+2/0) at 4.76 eV; (0/−1) at 9.42 eV; (−1/−2) at 9.43 eV; (−2/−3) at 9.60 eV; (−3/−4) at 9.91 eV. That puts (+2/0) 5.50 eV, (0/−1) 0.84 eV, (−1/−2) 0.82 eV, (−2/−3) 0.65 eV and (−3/−4) 0.35 eV below HSE06's conduction-band bottom.", "At a charge of 0, it has 3 Y at 2.27 to 2.32 Å and 6 F at 2.49 to 2.76 Å, where F had 3 Y at 2.29 to 2.31 Å and 6 F at 2.50 to 2.75 Å. At a charge of +2, it has 4 F at 1.07 to 2.45 Å, where F had 3 Y at 2.29 to 2.31 Å and 6 F at 2.50 to 2.75 Å (of which 3 Y are now 2.82 to 3.18 Å away and 2 F are now 3.51 to 3.83 Å away), and lies 1.6 Å off the site, and one F atom has moved 1.4 Å towards the defect's site. At a charge of −2, it has 3 Y at 2.11 to 2.32 Å and 4 F at 2.30 to 2.49 Å, where F had 3 Y at 2.29 to 2.31 Å and 6 F at 2.50 to 2.75 Å (of which 2 F are now 2.96 to 3.58 Å away), and lies 0.9 Å off the site. At a charge of −3, with one unpaired electron and 74% of the atoms' spin on two Y, it has 3 Y at 2.07 to 2.12 Å and 4 F at 2.21 to 2.65 Å, where F had 3 Y at 2.29 to 2.31 Å and 6 F at 2.50 to 2.75 Å (of which 2 F are now 2.84 to 3.68 Å away), and lies 0.9 Å off the site. At a charge of −4, it has 3 Y at 2.08 to 2.13 Å and 3 F at 2.21 to 2.47 Å, where F had 3 Y at 2.29 to 2.31 Å and 6 F at 2.50 to 2.75 Å (of which 3 F are now 2.94 to 3.67 Å away), and lies 1.0 Å off the site.", "The defect's own relaxation in DD-RSH-CAM gained 0.11 eV at +2, 0.06 eV at +1, 0.01 eV at 0, 0.04 eV at −1, 0.06 eV at −2, 0.13 eV at −3 and 0.14 eV at −4.", "The following capture's numbers are only for information, and aren't settled, since one of its two states isn't counted as stable. At a charge of −2 the defect can capture a hole from the valence-band top, which frees 11.88 eV. The atoms then move, by 4.6 amu^½ Å in mass-weighted distance, and give 1.98 eV to phonons, so the emission peaks at 9.90 eV. Of that relaxation, 0.54 eV is the correction for the cell's size, mostly for the ions' polarisation beyond it. The motion and its forces are only those within the cell. By the forces that set off that motion, the phonons' mean energy is 48 meV, and so the Huang–Rhys factor is 41. That makes the band 0.73 eV wide at half its height in the cold, and 0.85 eV at 300 K. The two states' parabolas cross 12.4 eV up, which is the classical barrier to capture without light. Any error in DD-RSH-CAM's gap passes into these energies. This capture is at the level (−1/−2), 11.88 eV above the valence-band top and 1.64 eV below the conduction-band bottom. That isn't among the levels above, since the state at a charge of −1 misses being stable by 0.06 eV where it comes nearest. In that state, with one unpaired electron and 65% of the atoms' spin on two Y, it has 3 Y at 2.23 to 2.30 Å and 6 F at 2.49 to 2.70 Å, where F had 3 Y at 2.29 to 2.31 Å and 6 F at 2.50 to 2.75 Å.", "The search stops at a charge of −4, though the defect may have room for more electrons. So a level may be missing where the Fermi level is high.", "In the study in r²SCAN, the last electron at a charge of −2, −3 and −4 is bound hardly more deeply, if at all, than one that traps itself in the perfect crystal, which gains 1.32 eV with its self-interaction avoided. So it may belong or pass to the host, and those charges may not be stable. In our tests on seven alkali halides, DD-RSH-CAM's gap was within 0.45 eV of the measured one in five, and 0.8 and 1.3 eV too wide in the two fluorides. So this gap may be too wide, and levels may lie nearer one edge or both than is given."]}, "run_times": ["HSE06 single point, with a search for lower states, in our DFT code, 2 runs (96 atoms): 589 to 1,031 s each on 8 vCPUs (AMD EPYC, Intel Xeon).", "HSE06 relaxation, with a search for lower states, in our DFT code, 9 runs (96 atoms): 277 to 3,778 s each on 8 vCPUs (AMD EPYC, Intel Xeon).", "HSE06 band edges of the host in our DFT code (16 atoms): 16 s on 16 vCPUs (AMD EPYC).", "HSE06 relaxation of the host's own cell in our DFT code (16 atoms): 85 s on 8 vCPUs (AMD EPYC).", "HSE06 band edges of the host in our DFT code (16 atoms): 59 s on 8 vCPUs (AMD EPYC).", "DD-RSH-CAM single point, with a search for lower states, in our DFT code, 2 runs (96 atoms): 983 to 1,767 s each on 8 vCPUs (AMD EPYC, Intel Xeon).", "DD-RSH-CAM relaxation, with a search for lower states, in our DFT code, 9 runs (96 atoms): 832 to 3,571 s each on 8 vCPUs (AMD EPYC, Intel Xeon).", "DD-RSH-CAM band edges of the host in our DFT code (16 atoms): 34 s on 16 vCPUs (AMD EPYC).", "DD-RSH-CAM relaxation of the host's own cell in our DFT code (16 atoms): 115 s on 8 vCPUs (AMD EPYC).", "DD-RSH-CAM band edges of the host in our DFT code (16 atoms): 91 s on 8 vCPUs (AMD EPYC).", "HSE06 single point of a reference in our DFT code, 2 runs (2 atoms): 5 s each on 8 vCPUs (AMD EPYC).", "r²SCAN single point, with a search for lower states, in our DFT code, 7 runs (96 atoms): 74 to 587 s each on 8 vCPUs (AMD EPYC, Intel Xeon).", "r²SCAN single point of a reference in our DFT code, 2 runs (2 atoms): 5 to 7 s each on 8 vCPUs (AMD EPYC, Intel Xeon).", "G₀W₀ of the host in our DFT code (16 atoms): 47 s on 16 vCPUs (Intel Xeon).", "G₀W₀ of a doped supercell in our DFT code, 4 runs (96 atoms): 92 to 168 s each on 16 vCPUs (AMD EPYC, Intel Xeon)."]}